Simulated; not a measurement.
{"formula": "Ge4Te3Se", "space_group": "R3m", "property": "surface energy and band edges", "of": {"face": "(1 0 -1 4)", "terminations": ["2 Ge, with 2 Te at 0.92 Å beneath it as cut", "Te, with Se at 0.13 Å beneath it as cut"]}, "method": {"name": "r²SCAN+rVV10 on a slab", "program": "dft"}, "notes": ["The cut breaks 14.3 Ge–Te (2.84 to 3.19 Å) bonds per nm², for the two new faces together.", "The slab's two sides differ, so its energy and stress are their means, and any pair of numbers is in the order of the terminations.", "The slab is bare and stoichiometric. A learned potential (PET-OMat) chose its cut.", "The values leave out spin–orbit coupling.", "The remaining notes are on the crystal's structure and ground state.", "The ground state's two gaps alone don't show whether spin–orbit coupling has inverted the bands."], "caution": "Some of these results are doubtful; see the notes after them.", "values": {"mean_surface_energy_J_per_m2": null, "ionisation_energy_eV": null, "electron_affinity_eV": null}, "structure": {"cell": {"a": 8.236, "c": 10.785}, "sites": [["Ge", "3a", 0, 0, 0], ["Ge", "9b", 0.1575, 0.8425, 0.3335], ["Te", "9b", 0.1664, 0.8336, 0.802], ["Se", "3a", 0, 0, 0.4559]], "relaxed_in": "r²SCAN+rVV10", "starting_structure": "an ordered model of a disordered alloy, made by putting other elements into a structure from the Materials Project or the Crystallography Open Database and relaxing it with the learned potential PET-OMat", "slab": {"atoms": 56, "thickness_A": 17.7, "surface_cell": {"a": 8.24, "b": 10.17, "gamma": 90.0}}}, "ground_state": {"method": "r²SCAN+rVV10", "program": "dft", "energy_above_hull_meV_per_atom": 47, "magnetic_order": "none"}, "notes_on_the_results": {"notes": ["As cut, the slab seems to have an electric field inside, from a polar cut or from charge that passes between its sides, and it wasn't relaxed. Another termination of this face needn't have one. Such a field tilts a slab's levels, and makes its energy depend on its thickness. So its figures are unreliable, and none is given as a value.", "The remaining notes are on the crystal's structure and ground state.", "In r²SCAN+rVV10, a gap as narrow as this crystal's is often half the real one, or less."], "on_the_method": {"known_error": "None applies, since it gives no value."}}, "run_times": {"this_property": ["The learned potential PET-OMat, first guess at the structure, which DFT may not use (8 atoms): 7 s on 4 vCPUs (Intel Xeon).", "The learned potential PET-OMat, screening and relaxations of candidate slabs, 5 runs (at most 128 atoms): from 37 s (1 face) to 2.8 min (12 faces) on 16 vCPUs, summing to 6.0 min.", "r²SCAN+rVV10 single point, 26 runs: from 9 s (16 atoms, 96 k-points) to 7.2 min (112 atoms, 24 k-points, cell with vacuum) on 16 vCPUs (AMD EPYC), summing to 34 min.", "r²SCAN+rVV10 single point, 5 runs: from 18 s (8 atoms, 150 k-points) to 31 s (24 atoms, 6 k-points, cell with vacuum) on 4 vCPUs (AMD EPYC), summing to 1.9 min.", "r²SCAN+rVV10 relaxation in a fixed cell, 4 runs (cell with vacuum): from 41 s (24 atoms, 12 k-points, 6 steps) to 5.4 min (112 atoms, 6 k-points, 6 steps) on 16 vCPUs (AMD EPYC), summing to 10 min.", "r²SCAN+rVV10 single point with band energies, 2 runs (cell with vacuum): 1.9 min (40 atoms, 20 k-points, bands at 29 k-points) and 7.0 min (112 atoms, 6 k-points, bands at 14 k-points) on 16 vCPUs (AMD EPYC).", "r²SCAN+rVV10 single point with band energies, 2 runs (8 atoms, bands at 1 k-point): 8 s (108 k-points) and 9 s (80 k-points) on 4 vCPUs (AMD EPYC).", "HSE06 single point with band energies (8 atoms, 80 k-points, bands at 4 k-points): 32 s on 16 vCPUs (AMD EPYC).", "HSE06 single point (24 atoms, 6 k-points, cell with vacuum): 9.0 min on 16 vCPUs (AMD EPYC).", "HSE06 single point (80 atoms, 2 k-points, cell with vacuum): 37 min on 32 vCPUs (Intel Xeon).", "Together these used 38 vCPU-hours.", "These runs were for 8 cuts of its faces together."]}}